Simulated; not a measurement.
{"formula": "Ce3AlVS7", "space_group": "P6_3", "property": "magnetic ground state among collinear orders", "method": {"name": "r²SCAN", "program": "dft", "known_error": "On compounds of Ce, Yb and the actinides in our tests, it told rightly whether a magnet has a net moment or is an antiferromagnet in 29 of 41, and gave moments to 30 of 43 that have no magnetic order."}, "notes": ["The moments are spins alone, and a site's is that within a sphere whose radius is about 0.4 of its atom's shortest bond.", "r²SCAN leaves the 4f electron of trivalent Ce at the Fermi level, which can make an insulator a metal. A partly filled 4f shell has several states in r²SCAN, and a calculation can end in one that is up to 0.1 eV per atom above the lowest.", "The moment on Ce is the spin alone, without the orbital moment, which opposes the spin and is usually larger."], "caution": "Some of these results are doubtful; see the notes after them.", "structure": {"cell": {"a": 10.044, "c": 6.147}, "sites": [["Ce", "6c", 0.1476, 0.3757, 0], ["Al", "2b", "1/3", "2/3", 0.4222], ["V", "2a", 0, 0, 0.3179], ["S", "2b", "1/3", "2/3", 0.7843], ["S", "6c", 0.0928, 0.2293, 0.5703], ["S", "6c", 0.0981, 0.5768, 0.2774]], "relaxed_in": "r²SCAN", "starting_structure": "a calculated one from the Materials Project"}, "values": {"magnetic_order": "antiferromagnetic", "kind_of_order_is_decided_in_this_method": false, "net_moment_μB_per_formula_unit": 0.0, "site_moments_μB": {"Ce": [0.98, -0.98], "V": [2.18, -2.18]}, "list_of_orders": [{"order": "spins opposed in all of the V–V pairs at 3.12 Å, none of the Ce–Ce pairs at 4.43 Å, none at 4.54 Å and half of the Ce–V pairs at 3.47 Å", "energy_meV_per_magnetic_atom": -32}, {"order": "spins opposed in all of the V–V pairs at 3.12 Å, 1/3 of the Ce–Ce pairs at 4.43 Å, 1/3 at 4.54 Å and 2/3 of the Ce–V pairs at 3.47 Å", "energy_meV_per_magnetic_atom": -32}, {"order": "spins opposed in all of the V–V pairs at 3.12 Å, 1/3 of the Ce–Ce pairs at 4.43 Å, 1/3 at 4.54 Å and 1/3 of the Ce–V pairs at 3.47 Å", "energy_meV_per_magnetic_atom": -32}, {"order": "the ground state's order (spins opposed in all of the V–V pairs at 3.12 Å, none of the Ce–Ce pairs at 4.43 Å, all at 4.54 Å and all of the Ce–V pairs at 3.47 Å)", "energy_meV_per_magnetic_atom": -32}, {"order": "parallel spins", "energy_meV_per_magnetic_atom": 0}, {"order": "Ce opposed to V (spins opposed in none of the V–V pairs at 3.12 Å, none of the Ce–Ce pairs at 4.43 Å, none at 4.54 Å and all of the Ce–V pairs at 3.47 Å)", "energy_meV_per_magnetic_atom": 12.4}]}, "ground_state": {"method": "r²SCAN", "program": "dft", "energy_above_hull_meV_per_atom": 0}, "notes_on_the_results": {"notes": ["By their coarse meshes of k-points, the list's energies can be several meV off.", "The magnetic order is undecided, since the lowest states are too close to rank with confidence. One of them has a net moment of 2.0 μB per formula unit, and the values are for another. V spins are opposed in all of the V–V pairs at 3.07 Å. Ce spins are parallel out to 4.44 Å, and opposed in all of the Ce–Ce pairs at 4.50 Å and in all at 5.65 Å. The spins form (001) layers 1.1 to 2.0 Å apart, two up and two down.", "This is the lowest state found from 30 collinear starts. The list's distances and energies, per Ce or V atom, are from rougher runs with fewer k-points, on the structure relaxed from parallel spins. With the two compared states relaxed and with the full k-points, this state lies 31 meV per Ce or V atom below parallel spins. The order that is lowest in the list has no final run to set against this one, so the pattern of the opposed spins is in doubt. The list leaves out further states, from −32 up.", "Beside the open 4f shell of trivalent Ce, the gap in r²SCAN usually opens at the 4f levels, and one of this size was typically a third of HSE06's in our tests."]}}